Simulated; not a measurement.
{"material": "amorphous Sb₂₃Te₄₂S₃₅", "family": "selector and phase-change alloys", "design": {"base": "Te", "second": "S", "second_percent": 35, "third": "Sb", "third_percent": 23, "fourth": null, "fourth_percent": 0}, "nominal_atomic_percent": {"S": 35.0, "Sb": 23.0, "Te": 42.0}, "method": "One cell of this glass, which learned potentials quenched from the melt and DFT then relaxed. One cell's values scatter about the glass's. The melts were cooled under a load, which was chosen to bring six trial glasses near their measured densities. So fast a quench leaves more disorder than a real glass has, and the composition may really crystallise or unmix. VASP then calculated the cells in r²SCAN+rVV10 at one k-point, without spin. A cell counts as relaxed if no force is over 0.15 eV/Å. A learned potential proposes how the ions follow a strain or a field, and directions in which it slides are pinned. That can leave one cell's modulus a fifth too high. The moduli are Voigt's averages, an upper bound. Neighbours are counted within 0.4 Å of the sum of their covalent radii but not across four-membered rings, and their means are over the atoms. The mean bond length averages each kind of bond's median. The formation energy is from the elements' crystals and molecules, whose runs had their own cutoff and k-meshes, with no correction. The electrons' responses are plain r²SCAN's. The spectrum is of independent electrons on a finer mesh, with the empty bands raised by HSE06's shift. Tauc's line is fitted where α is 100,000 to 400,000 per cm. The index is at 1550 nm, from that spectrum alone. The index leaves out the defects' absorption, below the Tauc gap or under 0.25 eV in r²SCAN. A nearly gapless cell's index can be a fifth from the others'.", "check_against_measurements": {"summary": "Against measurements on chalcogenide films and glasses, this method's mean error, and its root-mean-square error in a change, were: density 3% low and 4% (32 cases, and 1 with no value); Young's modulus 14% low and 20% (32 cases); index 7% high and 11% (18 cases); dielectric constant κ 4% high and 24% (8 cases, and 2 with no value); Tauc gap 22% low and 29% (27 cases). Over amorphous materials of all sorts, they were 1% high and 2% for 50 bond lengths, and 1% high and 13% for 53 coordination numbers. Between like materials the Tauc gap did no better than predicting no change. There were too few cases to judge dielectric constant κ. No formation energy or thermal conductivity was compared.", "properties": {"density": {"bar": "met", "least_change_taken_as_resolved": "10%"}, "Young's modulus": {"bar": "missed, with an error in a change of 20%, against a bar of 13% and 44% for predicting no change", "least_change_taken_as_resolved": "22%"}, "refractive index": {"bar": "missed, with an error in a change of 11%, against a bar of 3.5% and 22% for predicting no change", "least_change_taken_as_resolved": "13%"}, "mean bond length": {"bar": "missed, with an error in a change of 2.7% among films, against a bar of 2% and 22% for predicting no change", "least_change_taken_as_resolved": "4%"}, "mean coordination number": {"bar": "missed, with an error in a change of 13% (15% among films), against a bar of 10% and 69% for predicting no change", "least_change_taken_as_resolved": "17%"}}, "failed": {"Tauc gap, between like materials": "an error in a change of 29%, against a bar of 9% and 24% for predicting no change"}}, "atoms_in_the_cell": {"S": 34, "Sb": 22, "Te": 41}, "density_g_per_cm3": 4.899, "youngs_modulus_gpa": 21.265, "mean_coordination": 2.371, "mean_bond_length_angstrom": 2.618, "formation_energy_ev_per_atom": -0.055, "bulk_modulus_gpa": 15.932, "shear_modulus_gpa": 8.323, "failures": [], "structure_from_the_learned_potential": {"cubic_cell_side_angstrom": 14.321, "positions_angstrom": {"S": [[0.116, 2.682, 1.345], [2.168, 6.654, 12.238], [0.963, 12.024, 7.298], [3.902, 5.138, 0.264], [3.3, 11.62, 13.345], [2.28, 9.429, 10.203], [1.128, 7.386, 1.504], [7.603, 13.605, 1.849], [12.108, 5.922, 6.607], [13.097, 6.443, 13.207], [7.245, 12.621, 12.617], [9.888, 12.2, 9.063], [13.861, 14.272, 3.741], [7.106, 4.05, 11.178], [5.392, 0.918, 7.909], [7.092, 1.665, 14.069], [2.884, 13.332, 10.247], [9.123, 0.823, 7.546], [0.141, 9.671, 13.362], [12.238, 5.149, 2.847], [12.675, 0.386, 7.358], [8.946, 1.02, 11.297], [5.483, 7.098, 10.592], [5.471, 10.542, 10.57], [10.854, 2.909, 5.465], [2.024, 10.552, 4.404], [3.806, 12.573, 2.381], [13.217, 10.738, 2.431], [1.725, 1.483, 7.813], [4.295, 4.073, 8.884], [13.36, 8.484, 8.285], [0.292, 13.195, 0.589], [4.474, 12.593, 5.963], [4.24, 9.234, 6.806]], "Sb": [[12.53, 3.467, 7.255], [10.398, 5.291, 4.797], [13.253, 8.232, 0.622], [4.092, 8.846, 11.798], [1.402, 0.653, 1.909], [0.096, 7.862, 11.581], [3.712, 11.254, 8.986], [4.785, 4.868, 11.246], [1.489, 13.309, 12.598], [8.775, 14.212, 13.605], [10.949, 0.444, 9.169], [12.263, 13.13, 2.299], [5.435, 12.888, 0.255], [3.558, 1.557, 9.483], [0.372, 13.961, 8.823], [2.105, 12.898, 5.299], [4.498, 10.521, 4.61], [12.933, 2.758, 3.347], [1.464, 5.409, 14.276], [8.327, 12.832, 7.276], [2.336, 10.937, 1.278], [6.632, 1.665, 11.641]], "Te": [[10.541, 1.64, 1.973], [10.224, 3.372, 9.153], [7.747, 9.442, 8.505], [10.468, 13.061, 4.53], [2.978, 1.21, 13.495], [14.16, 4.947, 9.746], [7.196, 7.924, 4.331], [10.263, 8.741, 4.518], [3.254, 2.116, 4.652], [10.46, 10.4, 13.867], [6.411, 10.248, 0.513], [9.857, 7.715, 8.071], [4.204, 3.316, 2.016], [11.733, 10.586, 8.125], [8.557, 11.715, 3.059], [5.422, 0.801, 3.554], [9.179, 8.095, 1.814], [8.34, 3.602, 2.865], [11.097, 2.905, 13.888], [10.191, 5.378, 0.802], [4.134, 5.382, 5.898], [6.001, 5.41, 3.249], [0.664, 3.818, 5.505], [0.03, 6.465, 4.936], [13.186, 11.094, 10.497], [4.289, 8.796, 1.418], [13.503, 1.197, 11.649], [12.927, 9.704, 4.56], [8.358, 5.48, 7.296], [11.651, 12.44, 12.282], [1.206, 3.04, 11.639], [1.039, 8.27, 7.03], [7.436, 1.982, 4.98], [2.728, 6.762, 3.924], [8.692, 9.78, 11.766], [7.812, 6.39, 13.895], [2.547, 5.988, 8.281], [6.073, 7.545, 7.002], [11.676, 4.679, 11.066], [9.203, 7.114, 11.588], [6.178, 13.316, 9.164]]}}, "structure_relaxed_by_dft": {"cubic_cell_side_angstrom": 14.503, "positions_angstrom": {"S": [[0.058, 2.718, 1.196], [2.216, 6.855, 12.417], [1.068, 12.083, 7.679], [4.073, 5.873, 0.53], [3.182, 11.805, 13.561], [2.393, 9.58, 10.428], [1.077, 7.386, 1.64], [7.699, 13.725, 2.026], [12.369, 5.75, 6.646], [13.424, 6.476, 13.403], [7.468, 12.683, 12.933], [10.002, 12.29, 8.699], [13.927, 14.362, 3.576], [7.066, 3.986, 11.382], [5.661, 0.985, 8.584], [7.312, 1.579, 14.29], [3.404, 13.4, 10.579], [9.386, 0.993, 7.698], [0.161, 9.776, 13.663], [12.441, 5.153, 2.902], [12.877, 0.024, 7.421], [8.987, 1.023, 11.359], [5.408, 7.11, 10.732], [5.722, 10.418, 10.616], [11.024, 2.812, 5.451], [2.067, 10.803, 4.688], [3.777, 12.825, 2.477], [13.187, 10.877, 2.224], [2.018, 1.028, 7.629], [4.34, 4.079, 9.097], [13.706, 8.251, 8.585], [0.11, 13.432, 0.33], [4.447, 12.877, 6.075], [4.444, 9.404, 6.964]], "Sb": [[12.656, 3.357, 7.302], [10.676, 5.181, 4.805], [13.447, 8.243, 0.667], [4.205, 8.965, 11.984], [1.292, 0.639, 1.693], [0.152, 8.067, 11.832], [3.968, 11.223, 9.085], [4.758, 4.871, 11.419], [1.514, 13.38, 12.618], [9.03, 14.416, 13.629], [11.055, 14.477, 9.183], [12.261, 13.283, 2.18], [5.872, 13.073, 0.382], [3.444, 1.248, 9.7], [0.338, 14.108, 8.885], [2.032, 13.143, 5.646], [4.481, 11.117, 4.241], [13.079, 2.678, 3.192], [1.601, 5.612, 14.487], [8.399, 13.329, 7.089], [2.171, 11.271, 1.264], [6.653, 1.616, 11.864]], "Te": [[10.832, 1.823, 1.533], [10.088, 3.918, 9.3], [8.067, 9.727, 7.715], [10.516, 13.059, 4.458], [2.79, 1.242, 13.547], [14.208, 5.052, 9.809], [7.433, 7.811, 4.928], [10.889, 8.667, 4.621], [3.335, 3.212, 3.12], [10.792, 10.387, 13.803], [6.388, 10.281, 0.629], [10.205, 8.046, 8.231], [4.798, 3.6, 0.732], [12.315, 10.222, 8.218], [8.521, 11.674, 3.077], [4.622, 1.157, 4.343], [9.788, 8.335, 2.124], [7.965, 3.503, 3.622], [11.475, 3.227, 13.735], [9.883, 5.592, 1.295], [4.209, 5.428, 6.161], [6.324, 5.75, 3.395], [0.827, 3.579, 5.788], [0.095, 6.107, 4.971], [13.602, 11.455, 10.528], [4.077, 9.119, 1.596], [13.024, 1.649, 12.001], [13.489, 9.763, 4.296], [8.721, 5.566, 7.463], [11.743, 12.464, 12.273], [0.838, 3.081, 11.734], [1.044, 8.071, 6.93], [6.713, 2.293, 5.792], [2.826, 7.04, 4.408], [8.753, 9.639, 12.068], [7.554, 6.324, 14.462], [2.599, 5.875, 8.46], [5.97, 7.68, 7.41], [11.642, 5.525, 10.942], [8.866, 6.924, 12.062], [6.42, 13.28, 9.265]]}}, "run_times": ["melt and quench on a learned NEP in LAMMPS, and an anneal on PET-MAD-S 1.6, 6 runs (97 to 103 atoms): 954 to 1,195 s each on 4 vCPUs (AMD EPYC).", "r²SCAN+rVV10 relaxation in VASP, 6 runs (97 to 103 atoms): 1,442 to 2,822 s each on 16 vCPUs (AMD EPYC, Intel Xeon).", "r²SCAN response to a field in VASP, with no result, 3 runs: 137 to 228 s each on 16 vCPUs (AMD EPYC).", "r²SCAN+rVV10 elastic constants in VASP, 6 runs (97 to 103 atoms): 1,182 to 1,809 s each on 16 vCPUs (AMD EPYC, Intel Xeon).", "HSE06 levels in VASP, 4 runs (97 to 103 atoms): 220 to 325 s each on 16 vCPUs (AMD EPYC).", "r²SCAN optical spectrum in VASP, 4 runs (97 to 103 atoms): 642 to 847 s each on 16 vCPUs (AMD EPYC).", "r²SCAN response to a field in VASP (103 atoms): 3,536 s on 16 vCPUs (AMD EPYC).", "r²SCAN+rVV10 force constants in VASP (103 atoms): 930 s on 16 vCPUs (Intel Xeon)."]}